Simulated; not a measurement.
{"formula": "Eu", "space_group": "Cmme", "property": "magnetic ordering temperature, exchange couplings and magnons", "method": {"name": "r²SCAN+U (U = 5.4 eV on Eu) linear response, with a classical Monte Carlo", "program": "The DFT code and UppASD 6.0.2"}, "notes": ["These values belong to the calculated collinear order, which may well not be the real one, and another order would have others.", "The spins are turned slightly, with all the electrons free to relax, and the energy is mapped on E = −Σ J e·e over pairs of unit vectors, so a positive J favours parallel spins.", "The Curie–Weiss temperature is much rougher than an ordering temperature, and can have the wrong sign where couplings compete.", "A coupling's neighbours are the number of such pairs that an atom of its first site has, on average.", "The remaining notes are on the crystal's structure and ground state.", "r²SCAN puts Eu's filled 4f levels too high, which narrows the gap of a compound of divalent Eu or closes it, and its volume can be 5% too small.", "r²SCAN can choose the wrong magnetic order in a metal."], "caution": "Some of these results are doubtful; see the notes after them.", "structure": {"cell": {"a": 4.588, "b": 6.152, "c": 6.132}, "sites": [["Eu", "4g", 0, 0.25, 0.2346]], "relaxed_in": "r²SCAN", "starting_structure": "a measured one from the Crystallography Open Database"}, "values": {"neel_temperature_K": 414, "mean_field_temperature_K": 512, "curie_weiss_temperature_K": 258, "model_keeps_the_order": true, "magnon_bandwidth_meV": 52, "fastest_magnon_speed_km_per_s": 8.6, "slowest_magnon_speed_km_per_s": 7.1, "mean_spins_with_what_they_induce_μB": {"Eu": 7.82}, "chief_couplings": [{"pair": "Eu–Eu", "distance_Å": 3.68, "neighbours": 2, "spins": "parallel", "J_meV": 18.8}, {"pair": "Eu–Eu", "distance_Å": 3.84, "neighbours": 4, "spins": "parallel", "J_meV": 12.9}, {"pair": "Eu–Eu", "distance_Å": 3.98, "neighbours": 2, "spins": "opposed", "J_meV": 7.4}, {"pair": "Eu–Eu", "distance_Å": 4.21, "neighbours": 2, "spins": "parallel", "J_meV": 10.5}, {"pair": "Eu–Eu", "distance_Å": 6.13, "neighbours": 2, "spins": "opposed", "J_meV": -5.8}, {"pair": "Eu–Eu", "distance_Å": 6.15, "neighbours": 2, "spins": "parallel", "J_meV": -3.2}, {"pair": "Eu–Eu", "distance_Å": 6.23, "neighbours": 4, "spins": "parallel", "J_meV": -2.9}]}, "measured": ["The measured magnetic order is antiferromagnetic, in a helical pattern, down to 4 K, by neutron diffraction, on filings (Nereson et al., Physical Review, 1964).", "The measured Néel temperature is 90 K (quoted by Bi et al., arXiv:1203.3387, 2012).", "A real order can be non-collinear, or repeat over a longer distance than any of the few arrangements that are calculated.", "Measured on Eu (bcc, Im-3m): Curie-Weiss temperature 100 K (polycrystal or directional average).", "Measured on Eu (bcc, Im-3m): Curie-Weiss temperature 100 K (polycrystal or average).", "Measured on Eu (Im-3m): Curie-Weiss temperature 100 K (polycrystalline or average).", "Measured on Eu (bcc, Im-3m): Néel temperature 90 K.", "Measured on Eu (Im-3m): Néel temperature 90.5 K (spiral along cube axis).", "Measured on Eu (b.c.c., Im-3m): Néel temperature 90 K (approximate)."], "ground_state": {"method": "r²SCAN", "program": "dft", "energy_above_hull_meV_per_atom": 0, "magnetic_order": "antiferromagnetic"}, "notes_on_the_results": {"notes": ["Europium's couplings are weak, so they can be sensitive to the PAW data, to the U, and to the orbitals on which that acts, which here are orthogonalised pseudo-atomic ones.", "In this calculation it is a metal.", "All of one atom's couplings add up to: Eu +132 meV. In such a sum each counts as positive where it favours this order. The model fades them out between 12 and 24 Å, and each sum is of the faded ones, though the chief couplings are given whole. Couplings that aren't listed change these sums markedly. In the model, parallel spins lie 33 meV per spin above this order, with the structure held.", "In the model this order is stable against every small turn, so no spiral, canting or other order lies lower.", "The magnons are from linear spin-wave theory without anisotropy. The higher magnons would be broadened by the electrons' spin flips.", "The response is on a k-mesh of 676 points, with a smearing of 0.1 eV.", "A metal's distant couplings converge slowly. In our test on 142 metals of up to 16 atoms, by the force theorem, a k-mesh 1.5 times as fine, with the couplings faded out by 36 Å, changed the mean-field temperature by a median 1%. It changed those stiffnesses and magnon speeds that we would give as values by a median 3%, and one in ten by over 14%, and it reversed the order's stability against small turns in 9 of the metals.", "The remaining notes are on the crystal's structure and ground state.", "Its volume ends 8% smaller than in the measured structure from which it began, which is beyond the usual error.", "The crystal's relaxation began in space group Im-3m with 1 atom in the primitive cell, and didn't keep that symmetry.", "A non-collinear magnetic order, of which none was calculated, is likely to be lower."]}, "run_times": {"this_property": ["r²SCAN+U single point (4 atoms, 96 k-points, spin-polarised, light settings): 9 s on 4 vCPUs (AMD EPYC).", "r²SCAN+U single point with exchange couplings (4 atoms, 676 k-points, spin-polarised): 72 min on 16 vCPUs (Intel Xeon).", "UppASD, classical Heisenberg Monte Carlo temperature scan with the model's ground state and spin waves (4 spins and 2,724 couplings per cell, supercells of some thousands of spins): 5.1 min on 4 vCPUs (AMD EPYC).", "Together these used 19 vCPU-hours."]}}